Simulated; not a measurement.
{"formula": "NbPt8Al2", "space_group": "C2/m", "property": "relaxed structure and formation energy", "method": {"name": "r²SCAN", "program": "our DFT code", "known_error": "On alloys and other crystals with few anions or none in our tests, it missed measured formation enthalpies by 0.05 eV per atom and volumes by 1.5% on average. Its competing phases and elements may have used any of our builds. Put on one zero, their energies agreed within 0.13 meV per atom in nine of ten, but about one magnetic run in fifty ended in another state."}, "notes": ["A learned potential took the relaxation's first steps, and DFT finished it. No distortion of lower symmetry was looked for, except any that an order of spins or orbitals brings, so the crystal may be unstable against one.", "The values with spin–orbit coupling rest on a further run, with no atom moved. All the others leave it out. In our tests on six compounds, our DFT code and VASP differed by 0.01 eV per atom on average in the coupling's effect on the formation energy.", "The hull is built from a list of measured and predicted phases of these elements, in the same method. Most of those were relaxed by a learned potential and then loosely by DFT, which in a few left the potential's cell as it was.", "In our tests the cohesive energies of 22 transition metals missed by 0.4 eV per atom on average, and a compound carries its elements' errors in proportion.", "The states at the Fermi level are averaged over about 0.1 eV.", "A label such as Pt1 counts that element's sites, in the structure's order.", "The formation energy is relative to bcc Nb, fcc Pt and fcc Al.", "Our list of phases has no other structure of this formula, so none was compared."], "values": {"formation_energy_eV_per_atom": -0.714, "energy_above_hull_meV_per_atom": 68, "cohesive_energy_eV_per_atom": 6.08, "band_gap_eV": 0.0, "states_at_fermi_level_per_eV_per_atom": 0.6, "unenhanced_sommerfeld_coefficient_mJ_per_K2_per_mol_of_atoms": 1.42, "density_g_per_cm3": 17.02, "volume_Å3_per_atom": 15.15, "magnetic_order": "none", "formation_energy_with_spin_orbit_eV_per_atom": -0.685, "band_gap_with_spin_orbit_eV": 0.0, "states_at_fermi_level_with_spin_orbit_per_eV_per_atom": 0.62, "dimensions_of_bonding": 3, "is_polar": false, "nearest_neighbours_Å": {"Pt–Al": 2.55, "Nb–Pt": 2.69}, "neighbours": {"Nb": "12 Pt at 2.69 to 2.84 Å [cuboctahedron]", "Pt1": "3 Al (2 at 2.55 and 1 at 2.74 Å), 8 Pt at 2.75 to 3.26 Å and 1 Nb at 2.79 Å", "Pt2": "3 Al (1 at 2.56 and 2 at 2.84 Å), 1 Nb at 2.69 Å and 8 Pt at 2.73 to 2.82 Å [cuboctahedron]", "Pt3": "3 Al (1 at 2.68 and 2 at 2.71 Å), 7 Pt at 2.75 to 2.85 Å and 2 Nb at 2.83 Å [cuboctahedron]", "Pt4": "1 Al at 2.65 Å, 9 Pt at 2.70 to 2.97 Å and 2 Nb at 2.84 Å [cuboctahedron]", "Al": "10 Pt at 2.55 to 2.84 Å and 2 Al at 3.10 Å [cuboctahedron]"}, "shortest_distances_of_other_pairs_Å": {"Nb–Al": 3.82}, "lowest_mixture_of_other_formulas": [{"formula": "NbPt9Al2", "space_group": "P4/mmm", "share_of_atoms": 0.545, "formation_energy_eV_per_atom": -0.74, "structure_is_by_analogy": true}, {"formula": "Pt2Al", "space_group": "Pmma", "share_of_atoms": 0.273, "formation_energy_eV_per_atom": -0.906, "structure_is_from": "the Materials Project"}, {"formula": "NbPt3", "space_group": "Pmmn", "share_of_atoms": 0.182, "formation_energy_eV_per_atom": -0.724, "structure_is_from": "the Materials Project"}], "energy_above_that_mixture_meV_per_atom": 68}, "structure": {"cell": {"a": 13.972, "b": 4.006, "c": 6.327, "beta": 109.79}, "sites": [["Nb", "2a", 0, 0, 0], ["Pt", "4i", 0.1091, 0, 0.4594], ["Pt", "4i", 0.1798, 0, 0.9309], ["Pt", "4i", 0.3541, 0, 0.8009], ["Pt", "4i", 0.4578, 0, 0.274], ["Al", "4i", 0.2827, 0, 0.3506]], "relaxed_in": "r²SCAN", "before_relaxation": {"source": "a calculated one from the Alexandria database", "space_group": "C2/m", "cell": {"a": 14.09, "b": 4.031, "c": 6.374, "beta": 109.66}, "sites": [["Nb", "2a", 0, 0, 0], ["Pt", "4i", 0.1087, 0, 0.4595], ["Pt", "4i", 0.18, 0, 0.9306], ["Pt", "4i", 0.3546, 0, 0.8018], ["Pt", "4i", 0.4576, 0, 0.2742], ["Al", "4i", 0.2824, 0, 0.3505]]}}, "notes_on_the_results": {"notes": ["No lower state came from starting with parallel spins."]}, "run_times": {"relaxation_and_ground_state": ["The learned potential PET-MAD, first guess at the structure, which DFT may not use (11 atoms): 13 s on 4 vCPUs (AMD EPYC).", "Our DFT code, r²SCAN single point, 2 runs (11 atoms): 22 s (60 k-points, spin-polarised) and 27 s (200 k-points, light settings) on 4 vCPUs (Intel Xeon).", "Our DFT code, r²SCAN single point, 3 runs (11 atoms): from 15 s (560 k-points) to 19 s (200 k-points, spin-polarised, light settings) on 16 vCPUs (Intel Xeon), summing to 51 s.", "Our DFT code, r²SCAN relaxation (11 atoms, 240 k-points, 7 steps): 27 s on 16 vCPUs (Intel Xeon).", "Our DFT code, r²SCAN single point with band energies (11 atoms, 300 k-points, bands at 348 k-points): 21 s on 16 vCPUs (Intel Xeon).", "Our DFT code, r²SCAN single point with density of states (11 atoms, 135 k-points, 1,080-point k-mesh for the density of states): 20 s on 16 vCPUs (Intel Xeon).", "Our DFT code, r²SCAN+SOC single point with density of states (11 atoms, 135 k-points, 1,080-point k-mesh for the density of states): 73 s on 16 vCPUs (Intel Xeon).", "Together these used 55 vCPU-minutes."]}}